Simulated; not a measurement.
{"formula": "K4BeP2", "space_group": "R-3m", "property": "orbital make-up of the electronic states", "method": {"name": "r²SCAN+rVV10, with Löwdin's projections of the states", "program": "our DFT code", "known_error": "In our tests on 61 crystals, our DFT code and VASP agreed within 0.05 eV on a centre and 1 point on a share nine times in ten, but another choice of orbitals often changes a share by 10 to 60% of itself, and typically moves a centre by 0.1 eV, or by 0.3 for an early metal's d and 0.7 for a metal's p."}, "notes": ["Our DFT code projects the states on free atoms' orbitals, made orthogonal by Löwdin's method, and our own script averages over energy, so counts and shares are approximate.", "A shell's centre is the mean energy of the middle 80% of its filled states, over all its element's atoms, and its marks are the means around their 10% and 90% points. Its count includes its share of the bonds, so a formally empty shell has one too.", "Energies are from the valence-band top, and states are counted down to −17 eV. A shell may have gaps between its marks, so its centre is a mean and needn't be a level. Weight in a distant band can pull a mark far out, and the centre too.", "The shares of the highest filled and the lowest empty state are means over any states that are degenerate with them. Those within 0.3 eV can differ, since a flatter band nearby can outweigh that state.", "The remaining notes are on the crystal's structure and ground state.", "The gap in r²SCAN+rVV10 is typically 20 to 30% too narrow, by our tests."], "caution": "Some of these results are doubtful; see the notes after them.", "structure": {"cell": {"a": 5.529, "c": 25.056}, "sites": [["K", "6c", 0, 0, 0.2085], ["K", "6c", 0, 0, 0.3761], ["Be", "3a", 0, 0, 0], ["P", "6c", 0, 0, 0.0791]], "relaxed_in": "r²SCAN+rVV10", "starting_structure": "a measured one from the Crystallography Open Database"}, "values": {"filled_shells": {"K 3p": {"electrons_per_atom": 6.0, "centre_eV": -14.27, "lower_mark_eV": -14.4, "upper_mark_eV": -14.1}, "P 3p": {"electrons_per_atom": 4.5, "centre_eV": -0.87, "lower_mark_eV": -2.2, "upper_mark_eV": -0.1}}, "shares_within_0.3_eV_of_the_valence_band_top_percent": {"P 3p": 93, "the rest": 7}, "shares_within_0.3_eV_of_the_conduction_band_bottom_percent": {"P 3p": 3, "the rest": 97}, "shares_of_the_highest_filled_state_percent": {"P 3p": 95, "the rest": 5}, "shares_of_the_lowest_empty_state_percent": {"the rest": 100}}, "ground_state": {"method": "r²SCAN+rVV10", "program": "our DFT code", "energy_above_hull_meV_per_atom": 0, "magnetic_order": "none"}, "notes_on_the_results": {"notes": ["The highest energy at which K 3p holds most of the states is −14.06 eV, and the next band begins 5.20 eV above that.", "The rest of the states lies in shells that aren't named, such as most elements' outer s, or in no orbital, as between the atoms. At the conduction-band bottom it is so large that the named shells are a poor description. Most metals' empty p shells aren't projected on, so their neighbours' counts and shares take in part of that weight."]}, "run_times": {"this_property": ["Our DFT code, r²SCAN+rVV10 single point with density of states (7 atoms, 6×6×6 k-mesh, 12×12×12 k-mesh for the density of states): 12 s on 16 vCPUs (AMD EPYC)."]}}